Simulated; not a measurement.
{"formula": "C11H9N3O2S", "space_group": "P2_1", "property": "relaxed structure and formation energy", "method": {"name": "r²SCAN+rVV10", "program": "dft", "known_error": "On molecular and organic crystals with hydrogen in our tests, none with a Hubbard U, it put 14 formation energies 0.1 eV per atom below their measured enthalpies, and made volumes 5% too small, on average. Its competing phases and elements may have used any of our builds. Put on one zero, their energies agreed within 0.13 meV per atom in nine of ten, but about one magnetic run in fifty ended in another state."}, "notes": ["The hull is built from a list of measured and predicted phases of these elements, in the same method. Most of those were relaxed by a learned potential and then loosely by DFT, which in a few left the potential's cell as it was.", "The formation energy leaves out zero-point energy, which matters with so much hydrogen, and in our tests those of compounds rich in N–H bonds lay 0.06 to 0.19 eV per atom below their measured enthalpies.", "The cohesive energy is relative to free atoms, and not to free molecules.", "An organic compound can lie far above the hull and still keep, since its bonds change only over high barriers.", "The groups are judged by their atoms' distances, and leave out bonds to metals.", "A label such as C1 counts that element's sites, in the structure's order.", "The formation energy is relative to graphite, H₂ molecules, O₂ molecules, N₂ molecules and orthorhombic S₈.", "Our list of phases has no other structure of this formula, so none was compared."], "caution": "Some of these results are doubtful; see the notes after them.", "values": {"formation_energy_eV_per_atom": 0.017, "energy_above_hull_meV_per_atom": 389, "cohesive_energy_eV_per_atom": 4.94, "band_gap_eV": 1.0, "gap_is_direct": false, "least_direct_gap_eV": 1.17, "density_g_per_cm3": 1.49, "volume_Å3_per_atom": 10.63, "magnetic_order": "none", "covalent_groups_of_non_metals_per_formula_unit": {"C11H9N3O2S": 1}, "dimensions_of_bonding": 0, "is_polar": true, "nearest_neighbours_Å": {"H–N": 1.02, "C–H": 1.08, "O–N": 1.23, "C–N": 1.29, "C–C": 1.37, "C–S": 1.71}, "neighbours": {"C1": "1 H at 1.09 Å, 1 N at 1.29 Å and 1 C at 1.43 Å (N–C–C 120°)", "C2": "2 C at 1.38 and 1.43 Å (127° apart) and 1 S at 1.73 Å", "C3": "1 H at 1.08 Å, 1 C at 1.37 Å and 1 S at 1.71 Å (C–C–S 112°)", "C4, C6, C7, C8, C10 and C11": "1 H at 1.08 Å and 2 C at 1.37 to 1.41 Å (C–C–C 113 to 121°)", "C5 and C9": "2 C at 1.39 to 1.41 Å and 1 N at 1.37 to 1.45 Å", "H1, H2, H3, H5, H6, H7, H8 and H9": "1 C at 1.08 to 1.09 Å", "H4": "1 N at 1.02 Å, facing 1 O at 2.15 Å (N–H···O 160°)", "O1 and O2": "1 N at 1.23 Å", "N1": "2 O at 1.23 Å (123° apart) and 1 C at 1.45 Å", "N2": "1 C at 1.29 Å and 1 N at 1.34 Å (C–N–N 118°)", "N3": "1 H at 1.02 Å, 1 N at 1.34 Å and 1 C at 1.37 Å (N–N–C 120°)", "S": "2 C at 1.71 and 1.73 Å (92° apart)"}, "lowest_mixture_of_other_formulas": [{"formula": "NH4CH2O2N", "space_group": "Ibam", "share_of_atoms": 0.423, "formation_energy_eV_per_atom": -0.731, "structure_is_from": "the Materials Project"}, {"formula": "C", "share_of_atoms": 0.378}, {"formula": "(NH4)2S5", "space_group": "P2_1/c", "share_of_atoms": 0.096, "formation_energy_eV_per_atom": -0.3, "structure_is_from": "the Materials Project"}, {"formula": "(NH4)2S", "space_group": "Fm-3m", "share_of_atoms": 0.07, "formation_energy_eV_per_atom": -0.377, "structure_is_from": "OQMD"}, {"formula": "C3H6N6", "space_group": "P2_1/c", "share_of_atoms": 0.032, "formation_energy_eV_per_atom": -0.23}], "energy_above_that_mixture_meV_per_atom": 389}, "structure": {"cell": {"a": 5.911, "b": 5.554, "c": 16.856, "beta": 92.42}, "sites": [["C", "2a", 0.0208, 0, 0.2025], ["C", "2a", 0.0945, 0.832, 0.1447], ["C", "2a", 0.1404, 0.4842, 0.0549], ["C", "2a", 0.2134, 1.0103, 0.4315], ["C", "2a", 0.2671, 0.8532, 0.3709], ["C", "2a", 0.2947, 0.8385, 0.1054], ["C", "2a", 0.3202, 0.6399, 0.0541], ["C", "2a", 0.3598, 0.2018, 0.4467], ["C", "2a", 0.4042, 0.5773, 0.6603], ["C", "2a", 0.4526, 0.7369, 0.5985], ["C", "2a", 0.4548, 0.8789, 0.3249], ["H", "2a", 0.0652, 0.9813, 0.4657], ["H", "2a", 0.1288, 0.1559, 0.2152], ["H", "2a", 0.1146, 0.3191, 0.0219], ["H", "2a", 0.1171, 0.7647, 0.6925], ["H", "2a", 0.327, 0.3262, 0.4945], ["H", "2a", 0.342, 0.8892, 0.5873], ["H", "2a", 0.419, 0.98, 0.1151], ["H", "2a", 0.4662, 0.6115, 0.0186], ["H", "2a", 0.4884, 0.7519, 0.2784], ["O", "2a", 0.0503, 0.1277, 0.6053], ["O", "2a", 0.1615, 0.5105, 0.3008], ["N", "2a", 0.1168, 0.6511, 0.3541], ["N", "2a", 0.1629, 0.461, 0.7607], ["N", "2a", 0.2192, 0.6202, 0.705], ["S", "2a", 0.0614, 0.0783, 0.8819]], "relaxed_in": "r²SCAN+rVV10", "before_relaxation": {"source": "a measured one from the Crystallography Open Database", "space_group": "P2_1", "cell": {"a": 5.931, "b": 5.653, "c": 17.27, "beta": 91.76}, "sites": [["C", "2a", 0.0177, 0, 0.2017], ["C", "2a", 0.093, 0.8352, 0.1435], ["C", "2a", 0.1433, 0.5009, 0.0537], ["C", "2a", 0.2168, 0.9911, 0.4311], ["C", "2a", 0.2686, 0.8408, 0.3702], ["C", "2a", 0.2947, 0.8473, 0.1047], ["C", "2a", 0.3187, 0.6505, 0.0533], ["C", "2a", 0.3606, 0.1792, 0.4457], ["C", "2a", 0.4074, 0.5662, 0.6615], ["C", "2a", 0.4536, 0.7209, 0.5996], ["C", "2a", 0.4538, 0.8733, 0.3238], ["H", "2a", 0.088, 0.9652, 0.4614], ["H", "2a", 0.1025, 0.1388, 0.2133], ["H", "2a", 0.1326, 0.3622, 0.0227], ["H", "2a", 0.136, 0.7687, 0.6966], ["H", "2a", 0.3319, 0.2825, 0.4877], ["H", "2a", 0.3582, 0.8527, 0.5891], ["H", "2a", 0.4027, 0.9702, 0.1114], ["H", "2a", 0.4461, 0.6282, 0.0221], ["H", "2a", 0.4841, 0.766, 0.2831], ["O", "2a", 0.0444, 0.1107, 0.6047], ["O", "2a", 0.1624, 0.5064, 0.3001], ["N", "2a", 0.1199, 0.6401, 0.3541], ["N", "2a", 0.1657, 0.4566, 0.7623], ["N", "2a", 0.2228, 0.615, 0.7066], ["S", "2a", 0.0608, 0.0887, 0.8834]]}}, "measured": ["Measured at 120 K: a = 5.931 Å, b = 5.653 Å, c = 17.270 Å and β = 91.76° (Wardell et al., Acta Crystallographica E, 2007; COD 2212905). The relaxed volume is 4.5% smaller. In the measured cell, the relaxed fractional coordinates put every atom but H within 0.13 Å of its measured place, and every H within 0.29 Å. A measured place of H is often rough, above all where it was found with X-rays, which hardly see H and put it too near the atom that it is bonded to."], "notes_on_the_results": {"notes": ["DFT reaches this structure both by itself and after a learned potential has taken the relaxation's first steps. No distortion of lower symmetry was looked for, except any that an order of spins or orbitals brings, so the crystal may be unstable against one.", "The strongest bonds, judged by their lengths, form separate C₁₁H₉O₂N₃S groups, and the shortest contact between those is H–O at 2.15 Å. Between atoms other than H it is N–N at 3.03 Å.", "No moments survive from a start with parallel spins.", "The band gap is indirect, from Γ to the zone-boundary point k = (0.5, 0, −0.5). The least direct gap lies at the zone-boundary point k = (0.5, 0, −0.5). Here k is in the reciprocal axes of the conventional cell.", "In our tests on crystals of molecules, so narrow a gap in r²SCAN+rVV10 was typically 25 to 40% narrower than HSE06's, which may itself be too narrow."]}, "run_times": {"relaxation_and_ground_state": ["The learned potential PET-MAD, first guess at the structure, which DFT may not use (52 atoms): 34 s on 4 vCPUs (AMD EPYC).", "r²SCAN+rVV10 single point, 2 runs (52 atoms, 18 k-points, spin-polarised): 15 to 16 s each on 16 vCPUs (AMD EPYC).", "r²SCAN+rVV10 relaxation, 5 runs (52 atoms): from 11 s (18 k-points, 2 steps) to 42 s (18 k-points, 14 steps) on 16 vCPUs, summing to 2.2 min.", "r²SCAN+rVV10 single point with band energies, 3 runs (52 atoms, 18 k-points): from 12 s (bands at 15 k-points) to 21 s (bands at 44 k-points) on 16 vCPUs (AMD EPYC), summing to 49 s.", "Together these used 59 vCPU-minutes."]}}